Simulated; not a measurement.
{"formula": "Na4UO5", "space_group": "I4/m", "property": "refractive index and optical absorption", "method": {"name": "r²SCAN by independent particles, moved to HSE06's gap, without excitons, local fields, phonons or spin–orbit coupling", "program": "dft", "known_error": "In our tests on 54 crystals with direct gaps over 1.2 eV, it missed the refractive index measured below the gap by 3% on average, while Abbe numbers were about a quarter too high, and absorption near the edge was often only half the measured."}, "notes": ["The onsets share the error of HSE06's gap. In our three tests on gaps that end in an empty f level, HSE06 without spin–orbit coupling lay 0 to 1.1 eV above the measured optical gap.", "Coordinates of k are in the reciprocal axes of the conventional cell.", "The remaining notes are on the crystal's structure and ground state.", "Where empty 5f levels set the gap, that in r²SCAN can be far narrower than a hybrid functional's, and we haven't tested it against measurement.", "With spin–orbit coupling a gap in r²SCAN is usually too narrow, so it needn't be nearer the real one than the gap without."], "caution": "Some of these results are doubtful; see the notes after them.", "values": {"refractive_index_at_long_wavelengths": 1.81, "electronic_permittivity": 3.29, "refractive_index_at_589_nm": 1.85, "refractive_index_at_589_nm_by_polarisation": {"across c": 1.88, "along c": 1.8}, "birefringence_at_long_wavelengths": 0.081, "birefringence_at_589_nm": 0.078, "abbe_number": 31, "onset_of_direct_absorption_at_1_per_μm_eV": 4.52, "onset_above_band_gap_eV": 0.42, "onset_of_direct_absorption_at_10_per_μm_eV": 4.99, "direct_absorption_at_589_nm_per_μm": 0, "efficiency_of_an_ideal_solar_cell_0.5_μm_thick_by_direct_absorption_percent": 0.0}, "structure": {"cell": {"a": 7.487, "c": 4.633}, "sites": [["Na", "8h", 0.1953, 0.4045, 0], ["U", "2a", 0, 0, 0], ["O", "2b", 0, 0, 0.5], ["O", "8h", 0.0795, 0.7418, 0]], "relaxed_in": "r²SCAN", "starting_structure": "a calculated one from the Materials Project"}, "ground_state": {"method": "r²SCAN", "program": "dft", "energy_above_hull_meV_per_atom": 0, "magnetic_order": "none"}, "notes_on_the_results": {"notes": ["Every transition is moved up by 1.72 eV, which makes the least direct gap 4.16 eV, as in HSE06. The band gap in HSE06 is 4.10 eV, and without phonons nothing is absorbed between the two.", "The transition across r²SCAN's least direct gap, at the zone-boundary point k = (0.5, 0.5, 0), is forbidden or nearly so: its Kane energy 2|p|²/m is under 0.01 eV. No transition at that point up to 3.0 eV higher has a mean Kane energy of 1 eV.", "Direct absorption that is under 1 per μm, but can still matter in a thick piece, begins at the least direct gap of 4.16 eV.", "Some polarisation reaches 1 per μm at 4.49 eV, and at 4.92 eV all of them do, a spread of 0.44 eV. By axis, it is first reached at 4.49 eV across c and 4.92 eV along c. In between, the strongest absorption falls back to 0.65 per μm, at 4.68 eV.", "Up to 11 eV, the mean ε₂, smoothed, has peaks of 3.1 at 5.4 eV, 2.9 at 7.3 eV, 6.2 at 8.4 eV and 3.8 at 9.7 eV.", "With an empty 5f shell, the real absorption can begin far under HSE06's gap. UO₃'s begins about 1 eV under it (Wei et al., Chem. Sci. 16, 6744, 2025), and uranyl salts absorb from 2.5 eV (Skrodzki et al., Sci. Rep. 8, 11629, 2018), though our HSE06 gives UO₂F₂ a gap of 5.0 eV. If p, d or f levels of uranium form a band edge, spin–orbit coupling mixes them, which can brighten a weak or forbidden transition, though not one that parity forbids, and can shrink the spread between polarisations. r²SCAN misplaces the f levels of uranium, so the transitions from or to them are unreliable.", "Spin–orbit coupling, which is left out, narrows the least direct gap by 0.30 eV, and may move the onsets by as much.", "The remaining notes are on the crystal's structure and ground state.", "An estimate puts this formula's other structure higher. It rests on a stored DFT result in the DFT code's r²SCAN."]}, "run_times": {"this_property": ["HSE06 single point with band energies (10 atoms, 81 k-points, bands at 5 k-points): 34 s on 16 vCPUs (AMD EPYC).", "r²SCAN single point with independent-particle optics, 2 runs (10 atoms, 160 k-points): 15 s (1 k-point for the optics, 27 empty bands) and 6.4 min (42 empty bands) on 4 vCPUs (Intel Xeon).", "Together these used 36 vCPU-minutes."]}}